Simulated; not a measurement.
{"formula": "LaScGaAl", "space_group": "F-43m", "property": "Bader charges", "method": {"name": "r²SCAN, with Bader's analysis of the density", "program": "our DFT code", "known_error": "In our tests on over 100 crystals, our DFT code's and VASP's mean charges of an element differed by 0.01 e in the median, and by about 0.3 e at most, in perchlorates, where our DFT code's match a calculation with all the electrons."}, "notes": ["A Bader charge is not an oxidation state: in a salt it's usually smaller, and in an alloy it also counts how the atoms share the space.", "Our own script averages the atoms' charges, and gives any maximum of the density on a bond between two like atoms of a non-metal or metalloid to those atoms.", "Electrons between the atoms, as in an electride, count as an atom's unless the density has a maximum there."], "structure": {"cell": {"a": 7.177}, "sites": [["La", "4a", 0, 0, 0], ["Sc", "4b", 0.5, 0.5, 0.5], ["Ga", "4c", 0.25, 0.25, 0.25], ["Al", "4d", 0.75, 0.75, 0.75]], "relaxed_in": "r²SCAN", "starting_structure": "a calculated one from the Alexandria database"}, "values": {"mean_charges_e": {"La": 1.04, "Sc": 1.37, "Ga": -1.24, "Al": -1.18}, "mean_basin_volumes_Å3": {"La": 23.5, "Sc": 13.8, "Ga": 27.1, "Al": 28.0}}, "ground_state": {"method": "r²SCAN", "program": "our DFT code", "energy_above_hull_meV_per_atom": 134, "magnetic_order": "none"}, "run_times": {"this_property": ["Our DFT code, r²SCAN single point with Bader charges (4 atoms, 13×13×13 k-mesh): 13 s on 4 vCPUs (Intel Xeon)."]}}